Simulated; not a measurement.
{"material": "amorphous AlScO₃ on 4H-SiC", "family": "amorphous insulators on GaN and silicon carbide", "design": {"channel": "4H-SiC", "host": "Al", "guest": "Sc", "share": 0.5, "nitrogen": 0}, "what": "one cell of amorphous AlScO₃", "formula": "Al23Sc23O69", "method": "Quenched from the melt with the learned potential PET-MAD, which also gave the vibrations, and relaxed with its cell in r²SCAN (our DFT code). The gap with vibrations is from one snapshot, so its difference from the gap at rest is noisy. A gap is at Γ. It passes over one filled level for every 20 anions, and up to as many empty ones that are spread over fewer than ten atoms. Our DFT code is version 0.2.0, and VASP is version 6.6.1, in our patched build r10. PET-MAD gives forces in two ways, as the gradient of its energy and by a quicker direct prediction, which needn't agree with it. This cell was quenched with the gradient, and the glasses in the method's own check against measurements with the direct forces. The optical permittivity is from r²SCAN in VASP.", "check_against_measurements": {"summary": "Barriers for holes were compared with 18 photoemission values from three groups, mostly of simple oxides on GaN. A change of insulator within one group's values was 0.63 eV off, against 1.03 eV for predicting no change, but among the metal oxides alone it was hardly better than predicting no change. Barriers for electrons failed the same check (1.6 eV off, no better than no change), and oxynitrides, the interface's own dipole and the other properties are unchecked.", "properties": {"barrier for holes": {"bar": "missed, with an error in a change of 0.63 eV, where 0.5 was allowed and predicting no change gives 1.03", "least_change_taken_as_resolved": "0.65 eV"}}, "failed": {"barrier for electrons": "an error in a change of 1.63 eV, against a bar of 0.50 and 1.60 for predicting no change"}}, "known_limit": "Against 12 measured cases on GaN and SiC, ten of this method's conduction edges were within about 0.8 eV, as often high as low. MgO's was about 3 eV too low, and that of an oxide of Al and Ti 1.5 eV too high. So a change in the barrier for electrons between insulators was no better than predicting none.", "caveats": ["By our own rule, a cell is partly crystallised if its cations' strongest Bragg peak is over half a perfect crystal's. Glassy ones have 0.15 to 0.4 of it, and some lie between.", "The hybrid's gaps of these glasses can miss those of real films by about 2 eV either way. Silica's is 9.9 eV against a measured 8.9 (Afanas'ev and Stesmans, 2000), and MgO's barriers on GaN are 2.3 eV for holes and 0.1 for electrons, against a measured 1.2 and 2.8 (Supardan and colleagues, 2019)."], "quench_ps": 13.8, "partly_crystallised": false, "density_g_cm3": 3.223, "optical_permittivity_zz": 3.38, "gap_ev": {"r2scan": 4.494, "hse06": 5.621, "dielectric_dependent_pbe0": 6.81, "dielectric_dependent_pbe0_with_vibrations": 6.609}, "cations": {"Al": {"anions_around": 4.261, "median_bond_angstrom": 1.772}, "Sc": {"anions_around": 5.609, "median_bond_angstrom": 2.095}}, "largest_force_left_ev_angstrom": 0.046, "structure_from_learned_potential": {"lattice_angstrom": [[11.246, 0.0, 0.0], [0.0, 11.246, 0.0], [0.0, 0.0, 11.246]], "sites_fractional": [["O", 0.7456, 0.3232, 0.4489], ["O", 0.1164, 0.3548, 0.93], ["O", 0.2482, 0.9226, 0.4821], ["O", 0.3785, 0.2348, 0.5737], ["Al", 0.5905, 0.0403, 0.4529], ["Al", 0.972, 0.7552, 0.7345], ["Al", 0.6297, 0.5163, 0.0454], ["Al", 0.3738, 0.0053, 0.2793], ["O", 0.9806, 0.7089, 0.5848], ["Sc", 0.9811, 0.6704, 0.0035], ["O", 0.8874, 0.2777, 0.9761], ["Sc", 0.6875, 0.0565, 0.1767], ["Sc", 0.6716, 0.1561, 0.725], ["O", 0.4894, 0.0488, 0.1842], ["Al", 0.0058, 0.2721, 0.8662], ["Sc", 0.3775, 0.0385, 0.8752], ["Al", 0.6952, 0.4438, 0.5344], ["O", 0.3472, 0.7437, 0.7671], ["O", 0.95, 0.5676, 0.393], ["Al", 0.0865, 0.1687, 0.6416], ["O", 0.5879, 0.144, 0.5682], ["Al", 0.8544, 0.6387, 0.5163], ["O", 0.3917, 0.2957, 0.1683], ["Al", 0.5173, 0.2775, 0.5254], ["O", 0.4705, 0.7124, 0.5313], ["O", 0.337, 0.4899, 0.6514], ["Al", 0.3838, 0.3833, 0.2965], ["Sc", 0.6765, 0.3146, 0.2794], ["O", 0.0944, 0.4803, 0.5969], ["O", 0.92, 0.3745, 0.7792], ["O", 0.9872, 0.8731, 0.9987], ["O", 0.9006, 0.895, 0.7518], ["O", 0.8431, 0.348, 0.2221], ["Al", 0.3248, 0.0829, 0.543], ["O", 0.899, 0.9537, 0.4721], ["O", 0.7825, 0.7246, 0.4055], ["O", 0.8962, 0.6692, 0.8384], ["O", 0.0015, 0.519, 0.1078], ["O", 0.6326, 0.2231, 0.1306], ["Sc", 0.1483, 0.2222, 0.3078], ["Sc", 0.0827, 0.9957, 0.4173], ["Sc", 0.5078, 0.4189, 0.7969], ["O", 0.1493, 0.7334, 0.0869], ["Sc", 0.2482, 0.3571, 0.5596], ["O", 0.253, 0.4553, 0.0988], ["O", 0.5161, 0.4255, 0.9967], ["O", 0.8505, 0.7036, 0.1375], ["O", 0.2471, 0.7024, 0.5655], ["Sc", 0.8507, 0.178, 0.4618], ["O", 0.9968, 0.1452, 0.3591], ["Sc", 0.1826, 0.9023, 0.1391], ["Al", 0.4818, 0.1841, 0.1074], ["Sc", 0.0491, 0.9653, 0.864], ["O", 0.6448, 0.8966, 0.4788], ["O", 0.8135, 0.1037, 0.6315], ["O", 0.6669, 0.5015, 0.2038], ["O", 0.8649, 0.0925, 0.1369], ["O", 0.7443, 0.5048, 0.9387], ["Sc", 0.2375, 0.8619, 0.6551], ["Al", 0.3852, 0.6414, 0.6468], ["O", 0.7628, 0.9074, 0.2567], ["Sc", 0.225, 0.7407, 0.9131], ["O", 0.4594, 0.8981, 0.9406], ["Al", 0.9123, 0.2414, 0.1302], ["O", 0.5793, 0.3844, 0.6201], ["O", 0.6317, 0.5521, 0.4425], ["O", 0.69, 0.9225, 0.0508], ["O", 0.1129, 0.8178, 0.7765], ["Sc", 0.7207, 0.6546, 0.7863], ["O", 0.8336, 0.4931, 0.5909], ["O", 0.3559, 0.6698, 0.0091], ["O", 0.5708, 0.73, 0.3065], ["Sc", 0.1068, 0.6156, 0.4777], ["Al", 0.7954, 0.3705, 0.8831], ["O", 0.5365, 0.5898, 0.775], ["O", 0.4199, 0.5329, 0.2667], ["Al", 0.1066, 0.408, 0.0745], ["O", 0.3431, 0.4012, 0.8657], ["O", 0.0289, 0.134, 0.8031], ["O", 0.2164, 0.9558, 0.9536], ["O", 0.4343, 0.0401, 0.4232], ["Al", 0.5641, 0.5748, 0.3033], ["Al", 0.7835, 0.8777, 0.4051], ["Sc", 0.3326, 0.7664, 0.4099], ["Al", 0.959, 0.4041, 0.6282], ["Al", 0.9078, 0.982, 0.6277], ["Al", 0.3694, 0.3652, 0.0172], ["O", 0.7253, 0.6897, 0.6126], ["O", 0.328, 0.8575, 0.2452], ["O", 0.5964, 0.668, 0.0417], ["Sc", 0.8772, 0.5369, 0.2343], ["Al", 0.6139, 0.9275, 0.9146], ["O", 0.0463, 0.9109, 0.2546], ["O", 0.5863, 0.0569, 0.8351], ["Sc", 0.6797, 0.769, 0.1595], ["O", 0.5105, 0.3292, 0.3764], ["O", 0.3258, 0.0182, 0.6929], ["O", 0.4027, 0.1911, 0.9725], ["O", 0.1853, 0.1553, 0.5009], ["O", 0.2157, 0.6552, 0.3374], ["Al", 0.6248, 0.7231, 0.4834], ["Sc", 0.1944, 0.4563, 0.7955], ["O", 0.0634, 0.0101, 0.6154], ["O", 0.1647, 0.292, 0.7043], ["O", 0.0664, 0.2779, 0.1554], ["Sc", 0.9079, 0.916, 0.1476], ["O", 0.1264, 0.6004, 0.8825], ["O", 0.2326, 0.0727, 0.2592], ["Sc", 0.2802, 0.6229, 0.1623], ["Sc", 0.4853, 0.7193, 0.9011], ["O", 0.6709, 0.3061, 0.8179], ["O", 0.6456, 0.798, 0.8373], ["O", 0.9739, 0.2612, 0.5682], ["O", 0.6913, 0.1152, 0.3532], ["O", 0.2491, 0.3624, 0.3731]]}, "structure_after_r2scan": {"lattice_angstrom": [[11.287, 0.081, 0.025], [0.081, 11.472, 0.019], [0.025, 0.019, 10.977]], "sites_fractional": [["O", 0.7375, 0.32, 0.4532], ["O", 0.113, 0.3602, 0.9306], ["O", 0.2374, 0.9035, 0.4722], ["O", 0.3854, 0.2461, 0.5853], ["Al", 0.5904, 0.041, 0.4579], ["Al", 0.9698, 0.76, 0.735], ["Al", 0.626, 0.5156, 0.0409], ["Al", 0.373, 0.0019, 0.286], ["O", 0.978, 0.7075, 0.5851], ["Sc", 0.9821, 0.6726, 0.0074], ["O", 0.8888, 0.2801, 0.9779], ["Sc", 0.6858, 0.0559, 0.1763], ["Sc", 0.6755, 0.1533, 0.7298], ["O", 0.489, 0.0489, 0.1907], ["Al", 0.0084, 0.2745, 0.8648], ["Sc", 0.3784, 0.0349, 0.8779], ["Al", 0.6969, 0.4457, 0.5347], ["O", 0.3488, 0.75, 0.7666], ["O", 0.9498, 0.5681, 0.3928], ["Al", 0.0873, 0.1718, 0.6394], ["O", 0.586, 0.1461, 0.573], ["Al", 0.8535, 0.6382, 0.516], ["O", 0.391, 0.2951, 0.1691], ["Al", 0.5241, 0.2823, 0.5285], ["O", 0.472, 0.7105, 0.5295], ["O", 0.3381, 0.4921, 0.6541], ["Al", 0.3826, 0.3859, 0.2965], ["Sc", 0.6728, 0.3144, 0.2766], ["O", 0.0959, 0.4809, 0.5989], ["O", 0.9186, 0.3726, 0.7764], ["O", 0.9862, 0.8732, 0.9952], ["O", 0.9015, 0.8993, 0.7504], ["O", 0.8426, 0.3438, 0.2291], ["Al", 0.3362, 0.1016, 0.5559], ["O", 0.9025, 0.9488, 0.4693], ["O", 0.7826, 0.7274, 0.4049], ["O", 0.8942, 0.6757, 0.8412], ["O", 0.0038, 0.5196, 0.1115], ["O", 0.6285, 0.2196, 0.1295], ["Sc", 0.1533, 0.219, 0.3123], ["Sc", 0.0862, 0.9921, 0.4137], ["Sc", 0.5007, 0.4231, 0.7941], ["O", 0.1487, 0.734, 0.0864], ["Sc", 0.25, 0.362, 0.5628], ["O", 0.2517, 0.4522, 0.1004], ["O", 0.5119, 0.4275, 0.9942], ["O", 0.8465, 0.6933, 0.1366], ["O", 0.2496, 0.6963, 0.5678], ["Sc", 0.8529, 0.1816, 0.4565], ["O", 0.0017, 0.1431, 0.358], ["Sc", 0.1878, 0.8994, 0.1385], ["Al", 0.4784, 0.1809, 0.11], ["Sc", 0.051, 0.9668, 0.8604], ["O", 0.6444, 0.8981, 0.48], ["O", 0.8162, 0.1066, 0.6265], ["O", 0.6636, 0.4943, 0.2002], ["O", 0.8638, 0.0967, 0.1388], ["O", 0.7391, 0.5018, 0.9297], ["Sc", 0.2418, 0.8603, 0.6498], ["Al", 0.3918, 0.6403, 0.6515], ["O", 0.7648, 0.9067, 0.2547], ["Sc", 0.2226, 0.7407, 0.9098], ["O", 0.4617, 0.8976, 0.9471], ["Al", 0.9143, 0.2414, 0.1345], ["O", 0.5793, 0.3919, 0.6212], ["O", 0.6372, 0.5524, 0.4388], ["O", 0.694, 0.9233, 0.0477], ["O", 0.1126, 0.8192, 0.7707], ["Sc", 0.7202, 0.6527, 0.7905], ["O", 0.8351, 0.4929, 0.5884], ["O", 0.3539, 0.6677, 0.0074], ["O", 0.5735, 0.7258, 0.3034], ["Sc", 0.1067, 0.618, 0.48], ["Al", 0.7939, 0.3674, 0.8808], ["O", 0.5264, 0.5938, 0.7707], ["O", 0.4191, 0.5327, 0.2675], ["Al", 0.1055, 0.4073, 0.0793], ["O", 0.3388, 0.3967, 0.8642], ["O", 0.0302, 0.1362, 0.8057], ["O", 0.2171, 0.9515, 0.9518], ["O", 0.4314, 0.0408, 0.4334], ["Al", 0.5637, 0.5738, 0.3], ["Al", 0.7839, 0.8773, 0.4071], ["Sc", 0.3315, 0.7583, 0.4069], ["Al", 0.9609, 0.4047, 0.624], ["Al", 0.9101, 0.9861, 0.6246], ["Al", 0.3682, 0.3637, 0.0174], ["O", 0.7236, 0.6853, 0.6135], ["O", 0.3332, 0.8578, 0.2448], ["O", 0.5979, 0.6655, 0.0398], ["Sc", 0.8741, 0.534, 0.2349], ["Al", 0.6137, 0.9248, 0.9118], ["O", 0.0487, 0.9129, 0.2503], ["O", 0.5843, 0.0525, 0.8335], ["Sc", 0.6832, 0.7693, 0.1565], ["O", 0.5089, 0.3307, 0.3765], ["O", 0.3262, 0.0179, 0.6928], ["O", 0.4005, 0.1862, 0.9724], ["O", 0.195, 0.1568, 0.5042], ["O", 0.2124, 0.6536, 0.334], ["Al", 0.6255, 0.7219, 0.4799], ["Sc", 0.1903, 0.46, 0.7963], ["O", 0.063, 0.0175, 0.6138], ["O", 0.1603, 0.2937, 0.7056], ["O", 0.0669, 0.2787, 0.1589], ["Sc", 0.9089, 0.9258, 0.1452], ["O", 0.1251, 0.6036, 0.8806], ["O", 0.2328, 0.0689, 0.2613], ["Sc", 0.2749, 0.617, 0.1597], ["Sc", 0.4834, 0.7235, 0.9019], ["O", 0.6711, 0.301, 0.819], ["O", 0.6431, 0.7966, 0.8346], ["O", 0.9769, 0.2651, 0.5612], ["O", 0.6911, 0.1132, 0.3556], ["O", 0.2489, 0.3628, 0.3747]]}, "run_times": ["r²SCAN and HSE06 on the channel's crystal in our DFT code (8 atoms): 8 s on 16 vCPUs (Intel Xeon).", "melt and quench of the insulator on the channel with PET-MAD, 10 runs (285 atoms): 828 to 1,966 s each on 16 vCPUs (AMD EPYC, Intel Xeon).", "r²SCAN relaxation of the stack in our DFT code, 10 runs (381 atoms): 165 to 398 s each on 16 vCPUs (AMD EPYC).", "melt, quench and vibrations of the glass with PET-MAD, on its energy's gradient, 6 runs (115 atoms): 4,262 to 4,514 s each on 4 vCPUs (AMD EPYC).", "r²SCAN relaxation of the glass in our DFT code, 6 runs (115 atoms): 136 to 219 s each on 16 vCPUs (AMD EPYC, Intel Xeon).", "levels of the glass in our DFT code, once with HSE06 and twice with dielectric-dependent PBE0, 6 runs (115 atoms): 196 to 731 s each on 16 vCPUs (AMD EPYC, Intel Xeon)."]}